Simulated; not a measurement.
{"formula": "ZnSnSb2", "space_group": "I-42d", "property": "an insulator's gap, onset of absorption and refractive index, with and without spin–orbit coupling", "method": {"name": "an absorption spectrum with spin–orbit coupling, starting from the crystal as relaxed in r²SCAN+rVV10", "program": "dft", "settings": {"gap": "HSE06", "wavelength": 589, "thickness": 500}, "run_in": "r²SCAN with spin–orbit coupling", "in_general": "Direct transitions are summed as independent particles on r²SCAN's bands, with spin–orbit coupling and without it. Both spectra get the shift that would give the plain one the chosen gap. Excitons, local fields and phonons are left out. With HSE06's gap, it missed various papers' measurements by 0.4 eV on average, mostly too low, for 15 gaps of Tl, Pb and Bi compounds, and by +4% for eight indices. The DFT code gives the band edges and the shifted dielectric function. By standard formulas, our own scripts work out the absorption, the indices and a film's limiting efficiency under the ASTM G173 spectrum, from NREL."}, "notes": ["Optical spectrum by independent particles, in the DFT code with r²SCAN and spin–orbit coupling, on the structure that r²SCAN+rVV10 relaxed, without excitons, local fields or phonons. Each transition is smeared by 0.1 eV, which limits how well an onset is placed."], "caution": "Some of these results are doubtful; see the notes after them.", "structure": {"cell": {"a": 6.28, "c": 12.601}, "sites": [["Zn", "4a", 0, 0, 0], ["Sn", "4b", 0, 0, 0.5], ["Sb", "8d", 0.2233, 0.25, 0.125]], "relaxed_in": "r²SCAN+rVV10", "starting_structure": "a calculated one from the Materials Project"}, "values": {"band_gap_with_spin–orbit_coupling_in_eV": null, "excess_of_the_least_direct_gap_over_the_band_gap_with_spin–orbit_coupling_in_eV": null, "photon_energy_at_which_absorption_reaches_1_per_μm_with_spin–orbit_coupling_in_eV": null, "height_of_the_onset_of_absorption_above_the_band_gap_with_spin–orbit_coupling_in_eV": null, "spread_of_the_onset_of_absorption_between_polarisations_with_spin–orbit_coupling_in_eV": null, "absorption_coefficient_at_589_nm_with_spin–orbit_coupling_in_per_μm": null, "limiting_solar_efficiency_of_a_film_500_nm_thick_with_spin–orbit_coupling_in_%": null, "refractive_index_at_589_nm_with_spin–orbit_coupling": null, "refractive_index_at_589_nm_if_that_lies_below_the_direct_gap_with_spin–orbit_coupling": null, "long-wave_refractive_index_by_independent_particles_with_spin–orbit_coupling": null, "electronic_permittivity_by_independent_particles_with_spin–orbit_coupling": null, "birefringence_at_589_nm_with_spin–orbit_coupling": null, "birefringence_at_589_nm_if_that_lies_below_the_direct_gap_with_spin–orbit_coupling": null, "long-wave_birefringence_by_independent_particles_with_spin–orbit_coupling": null, "Abbe_number_with_spin–orbit_coupling": null}, "notes_on_the_results": {"notes": ["Every transition is moved up by 0.32 eV, which without the coupling would make the least direct gap the same as in HSE06, 0.58 eV. The coupling narrows r²SCAN's least direct gap by 0.21 eV, to 0.04 eV, which the shift makes 0.36 eV. It narrows r²SCAN's band gap by 0.21 eV, and the same change turns HSE06's 0.58 eV into 0.36 eV.", "Averaged over polarisations, absorption reaches 1 per μm (10⁴ cm⁻¹) at 0.36 eV, which is at the band gap of 0.36 eV, and 10 per μm at 0.36 eV. At 589 nm (2.10 eV) it is 41 per μm.", "Up to 7 eV, the mean ε₂ has peaks of 15 at 2.0 eV and 19 at 3.9 eV.", "With the ions held, the mean permittivity is 28.06 in the static limit, for a long-wave index of 5.30 and a birefringence of 0.352. At 589 nm the mean refractive index is 3.99 (4.06 across c and 3.85 along c), with a birefringence of 0.203. That photon's energy lies above the direct gap, so the index there is the real part of a complex one, and can change fast with the wavelength. The mean index doesn't rise from 656 nm to 486, where it is 4.37 and 3.62, so it has no Abbe number.", "Sunlight (AM1.5G) offers 67.4 mA/cm² above the band gap of 0.36 eV, of which a film 500 nm thick on a mirror, with no reflection at its front, absorbs 64.3. With only the radiative loss of a perfect absorber with that gap, the film's efficiency would be 7.4%.", "Without the coupling, by the same functional and shift, absorption would reach 1 per μm at 0.58 eV, which is at its band gap of 0.58 eV; at 589 nm the absorption would be 46 per μm and the index 3.95; the film's efficiency would be 16.1%.", "The shift exceeds the unshifted direct gap with the coupling, so the strength of the absorption near the edge is uncertain. With the coupling the unshifted direct gap is under 0.15 eV. In this sum one k-point at so narrow a gap stands for its whole cell of the mesh, or is missed, so the absorption near the edge and the permittivity can be out several times over.", "These values don't count as results."]}, "run_times": {"this_calculation": ["r²SCAN single point, 2 runs (8 atoms): 13 s (36 k-points) and 24 s (147 k-points) on 4 vCPUs (Intel Xeon).", "r²SCAN single point with band energies, 4 runs (8 atoms, 5×5×5 k-mesh): from 11 s (bands at 14 k-points) to 26 s (bands at 61 k-points) on 4 vCPUs (AMD EPYC), summing to 60 s.", "HSE06 single point with band energies, 2 runs (8 atoms, 75 k-points, bands at 3 k-points): 48 to 52 s each on 16 vCPUs (AMD EPYC).", "r²SCAN+SOC single point with band energies (8 atoms, 75 k-points, with a search for the band edges over many further k-points): 1.7 min on 16 vCPUs (AMD EPYC).", "r²SCAN+SOC ground state and band symmetries (8 atoms, 4×4×4 k-mesh): 25 s on 16 vCPUs (AMD EPYC).", "r²SCAN+SOC single point with independent-particle optics (8 atoms, 245 k-points, 6,615-point k-mesh for the optics, 88 empty bands): 32 min on 32 vCPUs (Intel Xeon).", "r²SCAN single point with independent-particle optics (8 atoms, 245 k-points, 6,615-point k-mesh for the optics, 44 empty bands): 3.8 min on 16 vCPUs (AMD EPYC).", "r²SCAN single point with independent-particle optics (8 atoms, 147 k-points, 44 empty bands): 4.8 min on 4 vCPUs (AMD EPYC).", "Together these used 19 vCPU-hours."]}}